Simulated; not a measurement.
{"formula": "Rb2MoSe2S", "space_group": "C2/m", "property": "effective masses", "method": {"name": "r²SCAN+rVV10 without spin–orbit coupling or phonons, as the bare bands' conductivity masses, averaged over each edge's carriers at 300 K", "program": "The DFT code and BoltzTraP2 26.3.1"}, "notes": ["A carrier's mass is the harmonic mean over directions.", "The distance to the next band is the least at one k-point, among the states within 0.1 eV of the edge.", "The moments are held in their order, which a real crystal may have lost at 300 K. Another order, even of nearly the same energy, can halve or double a heavy mass.", "Coordinates of k are in the reciprocal axes of the conventional cell.", "The remaining notes are on the crystal's structure and ground state.", "Without a U, the gap in r²SCAN+rVV10 of a compound with moments on an open d shell can be several times too narrow.", "r²SCAN+rVV10 can choose the wrong magnetic order, or give one to a crystal that really has none."], "caution": "Some of these results are doubtful; see the notes after them.", "values": {"electron_mass_mₑ": 4.8, "electron_masses_by_direction_mₑ": {"at 3° from [10−1]": 3.1, "along b": 5.2, "at 19° from [101]": 8.6}, "electron_density_of_states_mass_mₑ": 6.3, "effective_density_of_conduction_states_at_300_K_per_cm3": 3.9e+20, "conduction_bottom_at": "zone-boundary point k = (1, 0, −0.5)", "distance_to_the_next_conduction_band_of_its_spin_eV": 0.0, "hole_mass_mₑ": 3.0, "hole_masses_by_direction_mₑ": {"along b": 1.9, "at 3° from the normal to the bc plane": 3.8, "at 3° from c": 4.8}, "hole_density_of_states_mass_mₑ": 3.4, "effective_density_of_valence_states_at_300_K_per_cm3": 1.6e+20, "valence_top_at": "zone-boundary point k = (1, 0, 0)", "distance_to_the_next_valence_band_of_its_spin_eV": 1.23}, "structure": {"cell": {"a": 13.795, "b": 7.067, "c": 9.941, "beta": 125.58}, "sites": [["Rb", "4i", 0.0841, 0, 0.356], ["Rb", "4i", 0.2936, 0, 0.1812], ["Mo", "4i", 0.3954, 0, 0.837], ["Se", "4i", 0.1996, 0, 0.7703], ["Se", "4i", 0.3926, 0, 0.5966], ["S", "4g", 0, 0.2427, 0]], "relaxed_in": "r²SCAN+rVV10", "starting_structure": "a calculated one from the Open Quantum Materials Database"}, "ground_state": {"method": "r²SCAN+rVV10", "program": "dft", "energy_above_hull_meV_per_atom": 31, "magnetic_order": "antiferromagnetic"}, "notes_on_the_results": {"notes": ["The gap of these bands, 0.51 eV, is well under HSE06's, 1.22, but HSE06 can overstate the gaps of such compounds, so either may be the nearer.", "The real crystal may be a metal, without these band edges."], "on_the_method": {"known_error": "We have no test on magnets or on bands as narrow as its electrons' and holes', whose masses depend strongly on the functional, and whose real carriers often hop as small polarons."}}, "run_times": {"this_property": ["r²SCAN+rVV10 single point with band energies, 5 runs (12 atoms, 108 k-points, spin-polarised): from 30 s (bands at 134 k-points) to 3.1 min (bands at 320 k-points) on 16 vCPUs, summing to 6.6 min.", "BoltzTraP2, band interpolation and Boltzmann transport (12 atoms, 8 bands, 425 irreducible k-points): 5 s on 4 vCPUs (AMD EPYC).", "Together these used 1.8 vCPU-hours."]}}